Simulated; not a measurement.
{"formula": "LuCuO2", "space_group": "P6_3/mmc", "property": "surface energy and band edges", "of": {"face": "(1 0 -1 1)", "termination": "half a plane of Lu, with O at 0.74 Å beneath it as cut"}, "method": {"name": "r²SCAN on a slab, with HSE06 for the band edges that are marked so", "program": "our DFT code", "known_error": "In our tests on ten faces, ionisation energies were on average 0.4 eV off in HSE06 and 0.8 in r²SCAN, and up to 1.1 and 1.7 too low (MgO), and seven faces' affinities 0.3 and 0.4 eV off on average, and up to 0.9 and 1.2; the surface energy is untested."}, "notes": ["The band edges are the crystal's own, and leave out the face's states in the gap.", "The cut leaves half of one plane on each side, and a face that ends in a whole plane can have very different values.", "The cut breaks 12.4 Lu–O (2.23 Å) bonds per nm², for the two new faces together.", "The slab is bare and stoichiometric. A learned potential (PET-OMat) chose its cut and starting positions, from which r²SCAN relaxed it, with its middle held. A reconstruction may have been missed.", "The remaining notes are on the crystal's structure and ground state.", "r²SCAN binds monovalent Cu in oxides too weakly against divalent Cu and the metal, by about 0.1 eV for each Cu atom in our test against measurement. So it makes Cu₂O unstable against CuO and Cu, though the real one is stable.", "r²SCAN puts Cu's and Ag's filled d levels too high, so such a compound's gap is typically 0.8 to 1.5 eV too narrow, and can close."], "values": {"surface_energy_J_per_m2": 1.25, "ionisation_energy_eV": 3.44, "electron_affinity_eV": 0.68, "ionisation_energy_hse06_eV": 3.95, "electron_affinity_hse06_eV": 0.04, "gap_at_face_eV": 1.62, "empty_surface_states_below_conduction_bottom_eV": 1.14, "tensile_surface_stress_averaged_over_directions_N_per_m": 0.0, "outer_atoms_move_out_from_slab_middle_A": {"Lu": -0.28}}, "structure": {"cell": {"a": 3.427, "c": 11.379}, "sites": [["Lu", "2a", 0, 0, 0], ["Cu", "2c", "1/3", "2/3", 0.25], ["O", "4f", "1/3", "2/3", 0.0905]], "relaxed_in": "r²SCAN", "starting_structure": "a calculated one from the Alexandria database", "slab": {"atoms": 96, "thickness_A": 17.2, "surface_cell": {"a": 6.85, "b": 11.88, "gamma": 81.7}}}, "ground_state": {"method": "r²SCAN", "program": "our DFT code", "energy_above_hull_meV_per_atom": 31, "magnetic_order": "none"}, "notes_on_the_results": {"notes": ["The remaining notes are on the crystal's structure and ground state.", "An estimate puts this formula's other structure higher. It rests on a stored DFT result in VASP's r²SCAN, shifted by a fit to the scale of our DFT code's r²SCAN. Only the shift depends on a structure that a learned potential relaxed."]}, "run_times": {"this_property": ["The learned potential PET-OMat, first guess at the structure, which DFT may not use (8 atoms): 9 s on 4 vCPUs (Intel Xeon).", "The learned potential PET-OMat, screening and relaxations of candidate slabs, 3 runs (at most 128 atoms): from 76 s (1 face) to 14 min (13 faces) on 16 vCPUs (AMD EPYC), summing to 17 min.", "Our DFT code, r²SCAN relaxation in a fixed cell, 6 runs (cell with vacuum): from 20 s (32 atoms, 10 k-points, 5 steps) to 78 s (96 atoms, 6 k-points, 5 steps) on 16 vCPUs (AMD EPYC), summing to 3.8 min.", "Our DFT code, r²SCAN single point, 7 runs: from 11 s (8 atoms, 108 k-points) to 66 s (48 atoms, 8 k-points, cell with vacuum) on 4 vCPUs (AMD EPYC), summing to 4.2 min.", "Our DFT code, r²SCAN single point, 5 runs (cell with vacuum): from 23 s (64 atoms, 4 k-points) to 59 s (96 atoms, 6 k-points) on 16 vCPUs (AMD EPYC), summing to 2.8 min.", "Our DFT code, r²SCAN single point with band energies, 3 runs (cell with vacuum): from 60 s (48 atoms, 12 k-points, bands at 23 k-points) to 2.5 min (96 atoms, 6 k-points, bands at 17 k-points) on 16 vCPUs (AMD EPYC), summing to 4.6 min.", "Our DFT code, r²SCAN single point with band energies, 2 runs (8 atoms, bands at 1 k-point): 5 s (98 k-points) and 5 s (72 k-points) on 4 vCPUs (AMD EPYC).", "Our DFT code, HSE06 single point with band energies (8 atoms, 98 k-points, bands at 3 k-points): 19 s on 16 vCPUs (AMD EPYC).", "Our DFT code, HSE06 single point, 3 runs (cell with vacuum): from 93 s (32 atoms, 8 k-points) to 2.9 min (64 atoms, 4 k-points) on 16 vCPUs (AMD EPYC), summing to 6.7 min.", "Together these used 9.6 vCPU-hours.", "These runs were for 3 cuts of its faces together."]}}